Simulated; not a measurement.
{"formula": "YTiTaO6", "space_group": "P2_1/c", "property": "refractive index and optical absorption", "method": {"name": "r²SCAN by independent particles, moved to HSE06's gap, without excitons, local fields, phonons or spin–orbit coupling", "program": "dft", "known_error": "In our tests on 54 crystals with direct gaps over 1.2 eV, it missed the refractive index measured below the gap by 3% on average, while Abbe numbers were about a quarter too high, and absorption near the edge was often only half the measured."}, "notes": ["The onsets share the error of HSE06's gap. In our tests on 35 oxides of early transition metals to which it gave over 4 eV, HSE06's gap was always wider than the measured one, mostly an edge of absorption, by 1.0 eV on average.", "The remaining notes are on the crystal's structure and ground state.", "In a wide-gap oxide of Ti, V, Nb, Ta, Mo or W, the gap in r²SCAN is typically 0 to 15% below the measured edge of absorption, by our tests."], "structure": {"cell": {"a": 5.186, "b": 14.627, "c": 5.573, "beta": 90.4}, "sites": [["Y", "4e", 0.2463, 0.0002, 0.2328], ["Ti", "4e", 0.1831, 0.6646, 0.187], ["Ta", "4e", 0.3217, 0.1691, 0.6776], ["O", "4e", 0.034, 0.0926, 0.5598], ["O", "4e", 0.0838, 0.5871, 0.41], ["O", "4e", 0.1483, 0.2396, 0.3662], ["O", "4e", 0.3566, 0.7419, 0.861], ["O", "4e", 0.4159, 0.0852, 0.9089], ["O", "4e", 0.4656, 0.5932, 0.0661]], "relaxed_in": "r²SCAN", "starting_structure": "a guess, made by putting other elements into another crystal's structure, and relaxing or resizing it with learned potentials"}, "values": {"refractive_index_at_long_wavelengths": 2.11, "electronic_permittivity": 4.46, "refractive_index_at_589_nm": 2.16, "refractive_index_at_589_nm_by_polarisation": {"at 24° from c": 2.11, "at 24° from a": 2.15, "along b": 2.22}, "birefringence_at_long_wavelengths": 0.094, "birefringence_at_589_nm": 0.105, "abbe_number": 33, "onset_of_direct_absorption_at_1_per_μm_eV": 5.41, "onset_above_band_gap_eV": 0.22, "onset_of_direct_absorption_at_10_per_μm_eV": 5.55, "direct_absorption_at_589_nm_per_μm": 0, "efficiency_of_an_ideal_solar_cell_0.5_μm_thick_by_direct_absorption_percent": 0.0}, "ground_state": {"method": "r²SCAN", "program": "dft", "energy_above_hull_meV_per_atom": 0, "magnetic_order": "none"}, "notes_on_the_results": {"notes": ["Every transition is moved up by 1.26 eV, which makes the least direct gap 5.19 eV, as in HSE06. That is also its band gap.", "The transition across r²SCAN's least direct gap, at Γ, is forbidden or nearly so: its Kane energy 2|p|²/m is under 0.01 eV. The first transition at that point whose mean Kane energy is 1 eV or more lies 0.58 eV higher.", "Some polarisation reaches 1 per μm at 5.36 eV, and at 5.45 eV all of them do, a spread of 0.08 eV. The first polarisation lies along b and the last at 42° from c, 90° apart.", "Up to 12 eV, the mean ε₂, smoothed by 0.1 eV, has peaks of 5.6 at 6.2 eV, 5.9 at 7.3 eV and 4.8 at 11.5 eV."]}, "run_times": {"this_property": ["HSE06 single point with band energies (36 atoms, 16 k-points, bands at 4 k-points): 35 s on 16 vCPUs (AMD EPYC).", "r²SCAN single point with independent-particle optics (36 atoms, 36 k-points, 301 bands, k·p interpolation between the k-points): 70 s on 16 vCPUs (AMD EPYC).", "r²SCAN single point with independent-particle optics (36 atoms, 36 k-points, 1 k-point for the optics, 118 empty bands): 27 s on 16 vCPUs (AMD EPYC).", "Together these used 35 vCPU-minutes."]}}